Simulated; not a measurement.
{"material": "amorphous Si₃N₄", "defect": "Cr in place of Si", "method": "These results are calculated by density functional theory, in the hybrid HSE06 unless a key names another functional. The film is modelled by 6 periodic cells, with no surface, which were chosen from 32 for a low energy, a wide gap and few dangling bonds. First learned NEP potentials quenched them from the melt at about 20 K/ps and a chosen density, with springs against gas molecules, and the learned PET-MAD-S 1.6 annealed those. r²SCAN then aged each by keeping whichever of over 100 local disturbances lowered it, and r²SCAN+rVV10 relaxed it to zero stress. Plain r²SCAN then relaxed its atoms once more. Each site is a random Si atom of a cell. The film only relaxes about the defect, and isn't melted or annealed with it, so an impurity that was there during growth may be bonded otherwise. Our plane-wave PAW DFT code relaxed each charge at fixed volume and spin, first in r²SCAN (500 eV) from distorted starts and from the neighbouring charges' structures, and then in HSE06 (450 eV) from the best of those, at Γ. Spin–orbit coupling and zero-point motion are left out. Charged cells have Kumagai and Oba's correction, and vertical levels that of Gake et al., both in our own code, with the film's dielectric constants from perturbation theory in r²SCAN, at Γ in one to three of its cells.", "known_error": "In our tests, mostly on vacancies, H and main-group guests in oxides and nitrides, a site's thermodynamic level in HSE06 moved by 0.05 eV in VASP at the same structures (root mean square), by 0.2 in a cell four times as large, and by 0.2 with 60% more starts, which moved a mean of six sites by 0.1. Most hardly moved, and a few by 1 eV or more. Those starts moved HSE06's vertical levels by 0.4 eV, and formation energies in both HSE06 and r²SCAN by 0.2, apart from two sites in Si₃N₄. Where we compared them, HSE06's gaps of such cells lay from about 1.5 eV under measured ones (SiO₂ and AlN) to about 1 over (Nb₂O₅), so whether a level near an edge is in a real film's gap isn't settled.", "check_against_measurements": "We found no measured level of an identified defect in an amorphous nitride. In HSE06, eleven vertical levels in amorphous oxides were 0.9 eV from measured absorption, photoemission and detrapping energies (root mean square), which misses our bar of 0.6, though an absorption also has the attraction that these leave out. The error in a change was 1.2 eV, against 2.1 for predicting none. HSE06's thermodynamic levels in two silicate glasses failed against redox potentials in melts: under 80% of pairs were in order, and changes were worse than predicting none. A melt compensates each charge and these cells don't, and the errors follow the defect's charge, by about 1 eV for each unit.", "definitions": "A level is the Fermi level at which two relaxed charges are equal in energy, whatever barrier lies between them. A vertical level keeps the atoms of its first charge, and has no attraction between electron and hole. Each method's edges are its own highest filled and lowest empty levels of the same cell with nothing added. They can be tail states, and they and the film's own traps can lie on the miscoordinated atoms that a fast quench leaves. U is the level at which a charge gains an electron less that at which it loses one. It is given only at sites where every carrier is on or beside the defect, and the spin on the Cr changes in both steps with no bond between anions made or broken, so its mean needn't be the difference of the mean levels. A carrier counts as spread if under about half of it lies in a sphere of 15 atoms' volume. So small a cell can't hold a shallow, hydrogen-like state. A state with no unpaired electron is spin-restricted. Each method has its own state of each charge, which is the lowest that it found, except that one with a spread carrier has to be 0.7 eV lower to count, and one with a carrier trapped elsewhere 0.5 eV. Charges that weren't tried can be lower, as the film itself can trap further carriers. A bond is any contact within 0.45 Å of the covalent radii's sum that no third atom bridges at over 80°. Formation energies have the Fermi level at the method's own valence edge, and exchange atoms with bcc Cr and Si. They leave out what the glass itself gained, where undoing the defect shows a gain. If the Cr held all the change, its formal valence would be the charge plus 4. An atom's spin or share is that in its Voronoi cell.", "charges_tried": ["+2", "+1", "0", "−1", "−2"], "site": "2 of 6", "place_angstrom": [8.93, 9.93, 9.21], "bonds_of_the_Si_that_was_there_in_r2scan": "N at 1.67, N at 1.71, N at 1.72, N at 1.93 Å", "the_host_cells_atoms_by_number_of_bonds_in_r2scan": {"N": {"2": 1, "3": 60, "4": 3}, "Si": {"4": 46, "5": 2}}, "structure_before_relaxing_made_from_the_r2scan_host": {"lattice_angstrom": [[10.619, -0.158, -0.106], [-0.158, 10.69, -0.141], [-0.106, -0.141, 10.479]], "positions_angstrom": {"N1": [0.55, 4.46, 7.62], "N2": [4.6, 6.64, 1.6], "N3": [0.06, 0.04, 9.48], "N4": [8.17, 7.61, 5.54], "N5": [5.01, 1.41, 7.91], "N6": [9.99, 6.92, 7.73], "N7": [3.79, 0.19, 2.84], "N8": [1.54, 6.43, 2.78], "N9": [5.34, 2.45, 2.53], "N10": [9.63, 4.79, 9.61], "N11": [8.57, 9.39, 0.23], "N12": [2.85, 2.61, 3.83], "N13": [8.96, 4.4, 1.33], "N14": [6.06, 8.9, 1.23], "N15": [9.39, 5.34, 3.94], "N16": [0.97, 1.73, 7.36], "N17": [8.9, 1.53, 7.37], "N18": [7.3, 2.91, 9.3], "N19": [1.65, 4.62, 5.12], "N20": [2.07, 8.1, 8.61], "N21": [0.48, 9.07, 1.73], "N22": [0.34, 3.34, 2.8], "N23": [2.88, 5.61, 7.9], "N24": [4.03, 3.67, 6.18], "N25": [1.42, 6.94, 6.08], "N26": [4.28, 9.87, 5.14], "N27": [3.47, 9.45, 0.34], "N28": [5.15, 1.53, 4.97], "N29": [1.36, 10.52, 4.1], "N30": [-0.05, 8.21, 4.43], "N31": [8.09, 2.64, 3.16], "N32": [10.11, 2.69, 4.92], "N33": [9.4, 1.93, 0.3], "N34": [3.03, 3.09, 8.62], "N35": [6.72, 2.96, 6.47], "N36": [8.3, 8.12, 2.8], "N37": [1.63, 1.11, 1.49], "N38": [6.93, 7.29, 7.66], "N39": [3.98, 5.3, 3.74], "N40": [2.85, 8.22, 4.15], "N41": [4.43, 7.19, 9.51], "N42": [4.89, 9.41, 8.45], "N43": [5.58, 4.73, 8.1], "N44": [5.77, 7.71, 4.06], "N45": [2.2, 6.57, 0.4], "N46": [4.1, 1.62, 0.25], "N47": [9.72, 0.06, 5.54], "N48": [6.36, 5.55, 5.37], "N49": [7.35, 0.08, 9.34], "N50": [6.81, -0.2, 6.52], "N51": [6.74, 5.3, 2.7], "N52": [0.83, 9.57, 6.78], "N53": [9.88, 0.44, 2.74], "N54": [7.0, 0.95, 1.13], "N55": [2.98, 3.95, 1.55], "N56": [4.83, 7.48, 6.45], "N57": [7.17, 5.92, -0.07], "N58": [9.87, 6.99, 0.83], "N59": [8.34, 4.55, 7.32], "N60": [5.41, 4.22, 0.36], "N61": [8.78, 9.35, 7.65], "N62": [2.68, 0.18, 8.81], "N63": [6.59, 10.54, 3.47], "N64": [0.72, 2.88, 10.04], "Si65": [0.19, 9.79, 5.16], "Si66": [4.62, 8.1, 0.63], "Si67": [0.58, 10.62, 2.52], "Si68": [3.36, 0.32, 1.18], "Si69": [1.91, 2.86, 2.38], "Si70": [5.16, 2.37, 6.41], "Si71": [6.01, 0.01, 8.06], "Si72": [3.22, 4.07, 4.69], "Si73": [8.54, 7.73, 7.23], "Si74": [5.89, 0.03, 5.09], "Si75": [6.84, 1.52, 2.72], "Si76": [4.31, 8.19, 5.04], "Si77": [7.69, 1.59, 10.31], "Si78": [8.51, -0.06, 6.72], "Si79": [5.98, 5.63, 1.19], "Si80": [5.6, 5.83, 3.87], "Si81": [3.21, 9.35, 9.07], "Si82": [0.13, 4.29, 4.31], "Si83": [1.45, 7.29, 4.33], "Si84": [6.7, 8.83, 2.92], "Si85": [3.69, 1.57, 9.02], "Si86": [9.71, 1.98, 3.33], "Si87": [9.95, 3.58, 0.15], "Si88": [8.23, 4.39, 2.87], "Si89": [1.65, 5.39, 6.66], "Si90": [4.47, 3.08, 1.15], "Si91": [3.94, 4.32, 7.79], "Si92": [1.3, 3.11, 8.44], "Si93": [10.22, 1.64, 6.21], "Si94": [6.99, 10.07, 0.37], "Si95": [4.25, 1.71, 3.57], "Si96": [9.39, 8.5, 1.46], "Si97": [3.05, 5.73, 2.02], "Si98": [9.09, 7.19, 4.14], "Si99": [6.51, 7.19, 5.89], "Si100": [0.37, 1.46, 0.15], "Si101": [1.14, 0.17, 8.07], "Si102": [8.85, 5.76, 0.32], "Si103": [7.93, 2.86, 7.65], "Si104": [2.77, 6.66, 9.3], "Si105": [0.94, 7.31, 1.36], "Si106": [5.31, 7.75, 8.09], "Si107": [6.71, 4.64, 6.7], "Si108": [2.96, 9.94, 4.0], "Si109": [6.38, 4.36, 9.57], "Si110": [0.9, 7.96, 7.35], "Si111": [9.78, 5.19, 8.0], "Cr112": [8.93, 9.93, 9.21]}}, "gap_in_hse06_ev": 4.48, "gap_in_r2scan_ev": 3.59, "levels": [{"charges": "+2/+1", "above_valence_edge_in_hse06_ev": -0.53, "below_conduction_edge_in_hse06_ev": 5.01, "above_valence_edge_in_r2scan_ev": -1.19, "notes_on_hse06": ["Here it lies below the valence edge, so charge +2 is at best metastable.", "Here a carrier lies mainly on the film's atoms beyond the defect's first neighbours at charge +2 and +1, in a trap that the film has anyway or that the defect made."]}, {"charges": "+1/0", "above_valence_edge_in_hse06_ev": 0.37, "below_conduction_edge_in_hse06_ev": 4.11, "above_valence_edge_in_r2scan_ev": -0.12, "notes_on_hse06": ["Here a carrier lies mainly on the film's atoms beyond the defect's first neighbours at charge +1, in a trap that the film has anyway or that the defect made."]}, {"charges": "0/−1", "above_valence_edge_in_hse06_ev": 1.4, "below_conduction_edge_in_hse06_ev": 3.08, "above_valence_edge_in_r2scan_ev": 1.16}, {"charges": "−1/−2", "above_valence_edge_in_hse06_ev": 3.24, "below_conduction_edge_in_hse06_ev": 1.24, "above_valence_edge_in_r2scan_ev": 2.87}], "vertical_levels": [{"from_charge": "0", "to_charge": "−1", "above_valence_edge_in_hse06_ev": 2.3, "below_conduction_edge_in_hse06_ev": 2.18}, {"from_charge": "−1", "to_charge": "0", "above_valence_edge_in_hse06_ev": 0.5, "below_conduction_edge_in_hse06_ev": 3.98}, {"from_charge": "−1", "to_charge": "−2", "above_valence_edge_in_hse06_ev": 4.4, "below_conduction_edge_in_hse06_ev": 0.08}, {"from_charge": "−2", "to_charge": "−1", "above_valence_edge_in_hse06_ev": 2.31, "below_conduction_edge_in_hse06_ev": 2.17}], "u_by_charge_in_hse06_ev": {"−1": 1.84}, "states_in_hse06": [{"charge": "+2", "unpaired_electrons": 2, "carriers": "some trapped elsewhere in the film", "formation_energy_in_r2scan_ev": 3.35, "correction_included_in_hse06_ev": 1.01, "bonds_of_the_added_Cr": "N at 1.75, N at 1.80, N at 1.84, N at 2.04 Å", "atoms_with_most_spin": [{"atom": "Cr112", "spin": 2.08}, {"atom": "N53", "spin": 0.74, "from_the_added_atom_angstrom": 4.1, "bonds": "Si at 1.71, Si at 1.73 Å"}, {"atom": "N13", "spin": -0.57, "from_the_added_atom_angstrom": 5.6, "bonds": "Si at 1.74, Si at 1.77, Si at 1.82 Å"}, {"atom": "N22", "spin": -0.11, "from_the_added_atom_angstrom": 5.6, "bonds": "Si at 1.72, Si at 1.82, Si at 1.84 Å"}], "trapped_pairs": [{"what": "a pair of holes", "mainly_on": [{"atom": "N13", "share": 0.46, "from_the_added_atom_angstrom": 5.6, "bonds": "Si at 1.74, Si at 1.77, Si at 1.82 Å"}]}], "other_minima": [{"uncorrected_energy_over_this_in_hse06_ev": 0.0, "unpaired_electrons": 4}, {"uncorrected_energy_over_this_in_hse06_ev": 1.23, "unpaired_electrons": 0, "carriers": "on or beside the defect"}], "unpaired_electrons_tried_in_either_method": [0, 2, 4], "starts": {"HSE06": 3, "r²SCAN": 17}, "largest_force_ev_per_angstrom": 0.015, "relaxed_positions_of_atoms_that_moved_over_0.15_angstrom": {"N3": [0.22, 0.05, 9.47]}}, {"charge": "+1", "unpaired_electrons": 3, "carriers": "some trapped elsewhere in the film", "lowest_of_the_charges_tried_at_fermi_levels": "below 0.37 eV", "formation_energy_in_r2scan_ev": 2.16, "correction_included_in_hse06_ev": 0.28, "bonds_of_the_added_Cr": "N at 1.75, N at 1.80, N at 1.84, N at 2.04 Å", "atoms_with_most_spin": [{"atom": "Cr112", "spin": 2.08}, {"atom": "N53", "spin": 0.75, "from_the_added_atom_angstrom": 4.1, "bonds": "Si at 1.72, Si at 1.73 Å"}], "other_minima": [{"uncorrected_energy_over_this_in_hse06_ev": 0.0, "unpaired_electrons": 1}], "unpaired_electrons_tried_in_either_method": [1, 3], "starts": {"HSE06": 4, "r²SCAN": 16}, "largest_force_ev_per_angstrom": 0.011, "relaxed_positions_of_atoms_that_moved_over_0.15_angstrom": {"N3": [0.23, 0.05, 9.47]}}, {"charge": "0", "unpaired_electrons": 2, "carriers": "on or beside the defect", "lowest_of_the_charges_tried_at_fermi_levels": "above 0.37 eV and below 1.40 eV", "formation_energy_in_r2scan_ev": 2.04, "bonds_of_the_added_Cr": "N at 1.75, N at 1.80, N at 1.83, N at 2.05 Å", "atoms_with_most_spin": [{"atom": "Cr112", "spin": 2.06}], "unpaired_electrons_tried_in_either_method": [0, 2], "starts": {"HSE06": 1, "r²SCAN": 10}, "largest_force_ev_per_angstrom": 0.033, "relaxed_positions_of_atoms_that_moved_over_0.15_angstrom": {"N3": [0.23, 0.05, 9.5]}}, {"charge": "−1", "unpaired_electrons": 3, "carriers": "on or beside the defect", "lowest_of_the_charges_tried_at_fermi_levels": "above 1.40 eV and below 3.24 eV", "formation_energy_in_r2scan_ev": 3.2, "correction_included_in_hse06_ev": 0.16, "bonds_of_the_added_Cr": "N at 1.87, N at 1.89, N at 1.94, N at 2.09, N at 2.34 Å", "atoms_with_most_spin": [{"atom": "Cr112", "spin": 2.74}], "other_minima": [{"uncorrected_energy_over_this_in_hse06_ev": 0.17, "unpaired_electrons": 3}], "unpaired_electrons_tried_in_either_method": [1, 3], "starts": {"HSE06": 3, "r²SCAN": 15}, "largest_force_ev_per_angstrom": 0.019, "relaxed_positions_of_atoms_that_moved_over_0.15_angstrom": {"N3": [0.37, 0.01, 9.53], "N33": [9.39, 1.79, 0.11], "N49": [7.07, 0.09, 9.38], "N62": [2.8, 0.18, 8.69], "Cr112": [8.95, 10.34, 9.25]}}, {"charge": "−2", "unpaired_electrons": 4, "carriers": "on or beside the defect", "lowest_of_the_charges_tried_at_fermi_levels": "above 3.24 eV", "formation_energy_in_r2scan_ev": 6.07, "correction_included_in_hse06_ev": 0.74, "bonds_of_the_added_Cr": "N at 1.91, N at 1.93, N at 1.96, N at 2.28 Å", "atoms_with_most_spin": [{"atom": "Cr112", "spin": 3.6}], "other_minima": [{"uncorrected_energy_over_this_in_hse06_ev": 0.06, "unpaired_electrons": 4}, {"uncorrected_energy_over_this_in_hse06_ev": 0.97, "unpaired_electrons": 2}], "unpaired_electrons_tried_in_either_method": [0, 2, 4], "starts": {"HSE06": 3, "r²SCAN": 16}, "largest_force_ev_per_angstrom": 0.032, "relaxed_positions_of_atoms_that_moved_over_0.15_angstrom": {"N3": [0.36, 0.0, 9.52], "N11": [8.46, 9.47, 0.6], "N49": [7.12, 0.0, 9.39], "N61": [8.85, 9.34, 7.45], "N62": [2.8, 0.19, 8.68], "Cr112": [9.03, 9.73, 9.31]}}]}